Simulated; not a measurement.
{"formula": "CaAsO3", "space_group": "P-1", "property": "surface energy and band edges", "of": {"face": "(1 0 -1)", "termination": "As, with O at 0.39 Å beneath it as cut"}, "method": {"name": "r²SCAN on a slab, with HSE06 for the band edges that are marked so", "program": "dft", "known_error": "In our tests on ten faces, ionisation energies were on average 0.4 eV off in HSE06 and 0.8 in r²SCAN, and up to 1.1 and 1.7 too low (MgO), and seven faces' affinities 0.3 and 0.4 eV off on average, and up to 0.9 and 1.2; the surface energy is untested."}, "notes": ["The cut isn't flat, but goes round some atoms.", "The cut breaks 7.7 Ca–O (2.32 to 2.41 Å) bonds per nm², for the two new faces together.", "The slab is bare and stoichiometric. A learned potential (PET-OMat) chose its cut and starting positions, from which r²SCAN relaxed it, with its middle held. A reconstruction may have been missed.", "The remaining notes are on the crystal's structure and ground state.", "The gap in r²SCAN is typically 20 to 30% too narrow, by our tests."], "structure": {"cell": {"a": 6.812, "b": 6.866, "c": 6.742, "alpha": 94.02, "beta": 109.9, "gamma": 99.83}, "sites": [["Ca", "2i", 0.2476, 0.3464, 0.3092], ["Ca", "2i", 0.2501, 0.8794, 0.5956], ["As", "2i", 0.2764, 0.3659, 0.7922], ["As", "2i", 0.2823, 0.8298, 0.1296], ["O", "2i", 0.1176, 0.8189, 0.8787], ["O", "2i", 0.1187, 0.201, 0.5649], ["O", "2i", 0.1945, 0.6601, 0.2623], ["O", "2i", 0.3489, 0.0471, 0.2938], ["O", "2i", 0.3962, 0.5377, 0.6701], ["O", "2i", 0.4698, 0.1887, 0.8778]], "relaxed_in": "r²SCAN", "starting_structure": "a guess, made by putting other elements into another crystal's structure, and relaxing or resizing it with learned potentials", "slab": {"atoms": 60, "thickness_A": 16.6, "surface_cell": {"a": 6.87, "b": 7.78, "gamma": 102.1}}}, "values": {"surface_energy_J_per_m2": 0.43, "ionisation_energy_eV": 5.96, "electron_affinity_eV": 1.55, "ionisation_energy_hse06_eV": 6.51, "electron_affinity_hse06_eV": 1.14, "gap_at_face_eV": 4.41, "tensile_surface_stress_averaged_over_directions_N_per_m": 0.3, "outer_atoms_move_out_from_slab_middle_A": {"As": 0.0}}, "ground_state": {"method": "r²SCAN", "program": "dft", "energy_above_hull_meV_per_atom": 0, "magnetic_order": "none"}, "run_times": {"this_property": ["The learned potential PET-OMat, first guess at the structure, which DFT may not use (20 atoms): 11 s on 4 vCPUs (Intel Xeon).", "The learned potential PET-OMat, screening and relaxations of candidate slabs, 3 runs (at most 128 atoms): from 2.8 min (1 face) to 17 min (17 faces) on 16 vCPUs (AMD EPYC), summing to 23 min.", "r²SCAN relaxation in a fixed cell, 8 runs (9 k-points, cell with vacuum): from 31 s (40 atoms, 7 steps) to 75 s (60 atoms, 10 steps) on 16 vCPUs, summing to 6.0 min.", "r²SCAN single point, 8 runs (9 k-points, cell with vacuum): from 9 s (40 atoms) to 35 s (60 atoms) on 16 vCPUs, summing to 2.5 min.", "r²SCAN single point, 7 runs: from 19 s (20 atoms, 36 k-points) to 47 s (40 atoms, 4 k-points, cell with vacuum) on 4 vCPUs (Intel Xeon), summing to 3.9 min.", "r²SCAN single point with band energies, 4 runs (60 atoms, 9 k-points, bands at 20 k-points, cell with vacuum): 41 to 59 s each on 16 vCPUs, summing to 3.5 min.", "r²SCAN single point with band energies, 2 runs (20 atoms, bands at 1 k-point): 15 s (18 k-points) and 18 s (3×3×3 k-mesh) on 4 vCPUs (Intel Xeon).", "HSE06 single point with band energies (20 atoms, 18 k-points, bands at 3 k-points): 26 s on 16 vCPUs (Intel Xeon).", "HSE06 single point, 4 runs (40 atoms, 4 k-points, cell with vacuum): 28 to 46 s each on 16 vCPUs, summing to 2.5 min.", "Together these used 10 vCPU-hours.", "These runs were for 4 cuts of its faces together."]}}